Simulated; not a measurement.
{"formula": "CaGd4ON4", "space_group": "I4/m", "property": "effective masses", "method": {"name": "r²SCAN without spin–orbit coupling or phonons, as the bare bands' conductivity masses, averaged over each edge's carriers at 300 K", "program": "The DFT code and BoltzTraP2 26.3.1", "known_error": "We have no test on magnets, whose masses depend strongly on the functional."}, "notes": ["A carrier's mass is the harmonic mean over directions.", "The distance to the next band is the least at one k-point, among the states within 0.1 eV of the edge.", "A density-of-states mass is that of one band with both spins which would hold as many carriers.", "Spin–orbit coupling on its heavy atoms can change the masses markedly.", "The moments are held in their order, which a real crystal may have lost at 300 K. Another order, even of nearly the same energy, can halve or double a heavy mass.", "Coordinates of k are in the reciprocal axes of the conventional cell.", "The remaining notes are on the crystal's structure and ground state.", "r²SCAN can choose the wrong magnetic order, or give one to a crystal that really has none."], "caution": "Some of these results are doubtful; see the notes after them.", "structure": {"cell": {"a": 7.84, "c": 4.945}, "sites": [["Ca", "2a", 0, 0, 0], ["Gd", "8h", 0.1969, 0.3969, 0], ["O", "2b", 0, 0, 0.5], ["N", "8h", 0.1033, 0.6927, 0]], "relaxed_in": "r²SCAN", "starting_structure": "a calculated one, made by putting other elements into a structure from the Materials Project or the Crystallography Open Database and relaxing it with the learned potential PET-OMat"}, "values": {"electron_mass_mₑ": 0.26, "electron_masses_by_direction_mₑ": {"in the ab plane": 0.33, "along c": 0.18}, "electron_density_of_states_mass_mₑ": 0.35, "effective_density_of_conduction_states_at_300_K_per_cm3": 5.1e+18, "conduction_bottom_at": "zone-boundary point k = (0.5, 0.5, 0)", "distance_to_the_next_conduction_band_of_its_spin_eV": 1.51, "distance_to_the_conduction_bottom_of_the_other_spin_eV": 0.58, "hole_mass_mₑ": 0.43, "hole_masses_by_direction_mₑ": {"in the ab plane": 1.8, "along c": 0.17}, "hole_density_of_states_mass_mₑ": 0.48, "effective_density_of_valence_states_at_300_K_per_cm3": 8.4e+18, "valence_top_at": "Γ", "distance_to_the_next_valence_band_of_its_spin_eV": 0.12, "distance_to_the_valence_top_of_the_other_spin_eV": 0.83}, "ground_state": {"method": "r²SCAN", "program": "dft", "energy_above_hull_meV_per_atom": 36, "magnetic_order": "ferromagnetic"}, "notes_on_the_results": {"notes": ["The gap of these bands, 0.21 eV, is well under HSE06's, 0.74, so a light band's mass is probably too light.", "The remaining notes are on the crystal's structure and ground state.", "The gap depends on the magnetic order: on the k-points of the final runs in r²SCAN, an order with opposed spins at +2.3 meV per Gd has a gap about 0.4 eV wider than the given order's.", "In r²SCAN, a gap as narrow as this crystal's is often half the real one, or less."]}, "run_times": {"this_property": ["r²SCAN single point with band energies, 6 runs (10 atoms, 256 k-points, spin-polarised): from 9 s (bands at 258 k-points) to 29 s (bands at 191 k-points) on 16 vCPUs, summing to 97 s.", "BoltzTraP2, band interpolation and Boltzmann transport (10 atoms, 4 bands, 725 irreducible k-points): 33 s on 4 vCPUs (AMD EPYC).", "Together these used 28 vCPU-minutes."]}}